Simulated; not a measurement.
{"material": "amorphous Hf₈₁La₁₉ oxide", "family": "amorphous high-κ oxides", "design": {"base": "Hf", "second": "La", "second_percent": 19, "third": null, "third_percent": 0, "fourth": null, "fourth_percent": 0, "nitrogen": 0}, "nominal_atomic_percent": {"Hf": 27.88, "La": 6.54, "O": 65.58}, "method": "One cell of this glass, which learned potentials quenched from the melt and DFT then relaxed. One cell's values scatter about the glass's. Springs kept the hot anions from pairing. So fast a quench leaves more disorder than a real glass has, and the composition may really crystallise or unmix. VASP then calculated the cells in r²SCAN+rVV10 at one k-point, without spin. A cell counts as relaxed if no force is over 0.15 eV/Å. A learned potential proposes how the ions follow a strain or a field, and directions in which it slides are pinned. That can leave one cell's modulus a fifth too high. The moduli are Voigt's averages, an upper bound. Neighbours are counted within 1.32 times the cation's usual distance to its three nearest anions, and their means are over the cations. The mean bond length averages each kind of bond's median. The formation energy is from the elements' crystals and molecules, whose runs had their own cutoff and k-meshes, with no correction. The electrons' responses are plain r²SCAN's. The spectrum is of independent electrons on a finer mesh, with the empty bands raised by HSE06's shift. Tauc's line is fitted where α is 30,000 to 200,000 per cm, and no gap is given where it ends well below the cells' lowest transitions. The index is at 633 nm, from ε∞ in a finite field, with that spectrum's dispersion.", "check_against_measurements": {"summary": "Against measurements on dense films and bulk glasses of oxides and oxynitrides, this method's mean error, and its root-mean-square error in a change, were: density 1% low and 5% (45 cases); Young's modulus 18% low and 21% (29 cases); index 1% high and 3% (34 cases); dielectric constant κ 3% low and 37% (76 cases); Tauc gap 13% low and 23% (31 cases, and 1 with no value). Over amorphous materials of all sorts, they were 1% high and 2% for 50 bond lengths, and 1% high and 13% for 53 coordination numbers. No formation energy or thermal conductivity was compared.", "properties": {"density": {"bar": "met", "least_change_taken_as_resolved": "12%"}, "Young's modulus": {"bar": "missed, with an error in a change of 21% (23% among films), against a bar of 11% and 64% for predicting no change", "least_change_taken_as_resolved": "26%"}, "refractive index": {"bar": "missed, with an error in a change of 4.1% among films, against a bar of 3.5% and 19% for predicting no change", "least_change_taken_as_resolved": "7%"}, "dielectric constant κ": {"bar": "missed, with an error in a change of 37% (45% among films), against a bar of 15% and 90% for predicting no change", "least_change_taken_as_resolved": "57%"}, "Tauc gap": {"bar": "missed, with an error in a change of 23%, against a bar of 9% and 39% for predicting no change", "least_change_taken_as_resolved": "26%"}, "mean bond length": {"bar": "missed, with an error in a change of 2.7% among films, against a bar of 2% and 22% for predicting no change", "least_change_taken_as_resolved": "4%"}, "mean coordination number": {"bar": "missed, with an error in a change of 13% (15% among films), against a bar of 10% and 69% for predicting no change", "least_change_taken_as_resolved": "17%"}}}, "atoms_in_the_cell": {"Hf": 28, "La": 6, "O": 65}, "density_g_per_cm3": 8.901, "youngs_modulus_gpa": 146.186, "mean_coordination": 6.441, "mean_bond_length_angstrom": 2.177, "formation_energy_ev_per_atom": -3.766, "static_dielectric_constant": 18.194, "refractive_index": 2.083, "tauc_gap_ev": 5.555, "bulk_modulus_gpa": 138.07, "shear_modulus_gpa": 55.225, "electronic_dielectric_constant": 4.219, "hse06_gap_between_levels_at_gamma_ev": 5.376, "failures": [], "structure_from_the_learned_potential": {"cubic_cell_side_angstrom": 10.882, "positions_angstrom": {"Hf": [[6.877, 9.091, 3.6], [7.191, 0.205, 7.602], [8.627, 4.781, 7.221], [0.149, 1.672, 7.481], [3.692, 1.958, 6.182], [1.108, 1.259, 0.189], [4.33, 6.904, 0.343], [1.979, 6.917, 7.904], [4.487, 8.883, 5.771], [2.398, 7.915, 2.877], [1.88, 9.091, 0.22], [5.758, 6.105, 3.319], [7.018, 9.602, 10.726], [6.811, 2.4, 4.79], [3.37, 3.485, 0.967], [7.299, 7.913, 6.938], [0.818, 1.961, 3.618], [8.803, 2.563, 10.115], [6.666, 3.392, 1.597], [8.804, 0.939, 2.066], [5.911, 2.983, 8.65], [1.527, 9.809, 6.192], [0.11, 7.084, 5.262], [2.395, 4.805, 4.371], [2.867, 4.017, 8.754], [9.44, 10.703, 5.133], [9.51, 8.027, 1.987], [5.356, 5.446, 6.739]], "La": [[4.403, 0.39, 2.433], [7.761, 6.099, 10.325], [9.345, 4.905, 3.413], [0.769, 5.644, 0.064], [3.911, 10.485, 8.738], [10.153, 9.237, 8.909]], "O": [[7.826, 9.335, 8.511], [0.521, 8.426, 1.85], [1.262, 6.407, 3.649], [8.094, 9.033, 5.415], [7.71, 1.936, 8.563], [0.506, 3.859, 3.499], [5.353, 1.365, 7.429], [5.862, 9.742, 6.921], [6.954, 4.277, 3.51], [9.87, 3.133, 6.962], [2.357, 7.126, 0.959], [3.009, 8.65, 7.307], [2.736, 9.689, 2.036], [4.241, 2.854, 9.774], [4.353, 3.639, 7.226], [2.311, 1.912, 2.034], [5.819, 5.301, 1.327], [2.094, 2.41, 7.634], [8.779, 9.949, 3.0], [8.572, 6.805, 8.144], [7.067, 1.686, 2.826], [7.292, 7.34, 2.634], [4.966, 2.437, 1.483], [2.74, 0.195, 10.674], [5.357, 7.403, 7.14], [6.331, 9.913, 1.713], [6.101, 7.741, 10.561], [0.623, 0.802, 5.47], [4.36, 7.29, 2.394], [8.735, 8.471, 0.123], [3.432, 5.183, 10.595], [2.666, 8.609, 4.753], [0.307, 10.272, 10.705], [1.712, 3.239, 10.651], [6.011, 10.834, 9.555], [7.246, 6.038, 6.059], [9.581, 6.084, 1.249], [6.878, 3.368, 10.493], [10.873, 9.248, 4.898], [1.126, 10.645, 7.956], [3.655, 5.81, 8.041], [9.455, 0.141, 7.162], [3.633, 8.535, 10.169], [4.927, 2.083, 4.602], [5.232, 10.077, 4.204], [1.751, 5.957, 6.052], [4.416, 5.323, 4.823], [9.618, 7.123, 3.762], [9.586, 1.572, 3.982], [3.093, 4.672, 2.499], [8.345, 0.547, 0.158], [9.857, 5.547, 5.792], [10.817, 1.201, 1.84], [7.037, 3.575, 6.392], [6.452, 4.95, 8.451], [2.378, 2.816, 4.842], [10.624, 1.791, 9.531], [3.331, 10.872, 6.11], [5.751, 7.692, 4.644], [9.148, 4.391, 9.329], [0.455, 8.081, 7.031], [1.015, 7.722, 9.662], [8.761, 3.037, 1.323], [1.205, 5.203, 8.757], [7.526, 0.731, 5.572]]}}, "structure_relaxed_by_dft": {"cubic_cell_side_angstrom": 10.863, "positions_angstrom": {"Hf": [[6.868, 9.068, 3.59], [7.176, 0.212, 7.57], [8.609, 4.774, 7.226], [0.151, 1.661, 7.469], [3.687, 1.96, 6.171], [1.09, 1.251, 0.191], [4.331, 6.873, 0.336], [1.993, 6.917, 7.908], [4.471, 8.872, 5.758], [2.398, 7.893, 2.869], [1.883, 9.082, 0.221], [5.74, 6.097, 3.313], [7.012, 9.587, 10.684], [6.794, 2.406, 4.765], [3.359, 3.462, 0.968], [7.273, 7.907, 6.927], [0.81, 1.964, 3.611], [8.783, 2.551, 10.088], [6.657, 3.384, 1.588], [8.786, 0.934, 2.057], [5.893, 2.973, 8.642], [1.52, 9.793, 6.179], [0.12, 7.07, 5.264], [2.393, 4.794, 4.361], [2.848, 4.008, 8.742], [9.422, 10.695, 5.12], [9.488, 8.01, 1.986], [5.349, 5.43, 6.73]], "La": [[4.404, 0.386, 2.433], [7.754, 6.092, 10.314], [9.317, 4.908, 3.431], [0.768, 5.635, 0.086], [3.89, 10.487, 8.72], [10.128, 9.206, 8.89]], "O": [[7.799, 9.33, 8.511], [0.526, 8.381, 1.837], [1.263, 6.392, 3.643], [8.074, 9.027, 5.413], [7.691, 1.938, 8.535], [0.506, 3.865, 3.466], [5.332, 1.363, 7.405], [5.852, 9.722, 6.907], [6.942, 4.264, 3.506], [9.842, 3.119, 6.947], [2.377, 7.118, 0.954], [3.009, 8.648, 7.303], [2.72, 9.68, 2.049], [4.217, 2.843, 9.766], [4.345, 3.634, 7.222], [2.306, 1.913, 2.037], [5.814, 5.293, 1.312], [2.098, 2.387, 7.622], [8.777, 9.926, 2.997], [8.566, 6.807, 8.133], [7.043, 1.672, 2.81], [7.299, 7.304, 2.638], [4.964, 2.425, 1.461], [2.735, 0.2, 10.67], [5.336, 7.389, 7.112], [6.338, 9.887, 1.708], [6.093, 7.731, 10.535], [0.605, 0.797, 5.459], [4.367, 7.293, 2.383], [8.723, 8.454, 0.119], [3.412, 5.162, 10.578], [2.644, 8.582, 4.758], [0.296, 10.252, 10.699], [1.688, 3.235, 10.632], [5.996, 10.839, 9.533], [7.236, 6.033, 6.046], [9.557, 6.061, 1.248], [6.865, 3.359, 10.468], [10.84, 9.229, 4.902], [1.129, 10.627, 7.954], [3.662, 5.799, 8.045], [9.434, 0.137, 7.152], [3.63, 8.516, 10.141], [4.909, 2.085, 4.583], [5.232, 10.06, 4.199], [1.772, 5.95, 6.046], [4.41, 5.316, 4.82], [9.619, 7.127, 3.763], [9.561, 1.592, 3.965], [3.115, 4.683, 2.492], [8.337, 0.539, 0.143], [9.845, 5.533, 5.791], [10.797, 1.194, 1.842], [7.011, 3.569, 6.38], [6.462, 4.936, 8.432], [2.357, 2.81, 4.839], [10.602, 1.783, 9.508], [3.323, 10.855, 6.079], [5.743, 7.68, 4.635], [9.146, 4.384, 9.318], [0.462, 8.065, 7.03], [1.011, 7.711, 9.655], [8.748, 3.02, 1.314], [1.202, 5.201, 8.748], [7.512, 0.736, 5.547]]}}, "run_times": ["melt and quench on the learned potential PET-MAD-S 1.6 (with VASP's single points, to correct its pressure), 6 runs (96 to 104 atoms): 5,334 to 9,306 s each on 4 vCPUs (AMD EPYC, Intel Xeon).", "r²SCAN+rVV10 relaxation in VASP, 6 runs (96 to 104 atoms): 430 to 1,486 s each on 16 vCPUs (AMD EPYC, Intel Xeon).", "r²SCAN response to a field in VASP, 4 runs (96 to 104 atoms): 1,646 to 3,503 s each on 16 vCPUs (AMD EPYC, Intel Xeon).", "r²SCAN+rVV10 force constants in VASP, 4 runs (96 to 104 atoms): 482 to 1,218 s each on 16 vCPUs (AMD EPYC, Intel Xeon).", "r²SCAN+rVV10 elastic constants in VASP, 6 runs (96 to 104 atoms): 1,103 to 2,516 s each on 16 vCPUs (AMD EPYC, Intel Xeon).", "HSE06 levels in VASP, 4 runs (96 to 104 atoms): 195 to 534 s each on 16 vCPUs (AMD EPYC, Intel Xeon).", "r²SCAN optical spectrum in VASP, 4 runs (96 to 104 atoms): 1,077 to 1,376 s each on 16 vCPUs (AMD EPYC)."]}